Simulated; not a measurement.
{"formula": "Eu2GeOsO8", "space_group": "C2", "property": "relaxed structure and formation energy", "method": {"name": "r²SCAN", "program": "dft", "known_error": "On oxides and halides in our tests, it missed measured formation enthalpies by 0.07 eV per atom and volumes by 1% on average. Its competing phases and elements may have used any of our builds. Put on one zero, their energies agreed within 0.13 meV per atom in nine of ten, but about one magnetic run in fifty ended in another state."}, "notes": ["A learned potential took the relaxation's first steps, and DFT finished it. No distortion of lower symmetry was looked for, except any that an order of spins or orbitals brings, so the crystal may be unstable against one.", "The hull is built from a list of measured and predicted phases of these elements, in the same method. Most of those were relaxed by a learned potential and then loosely by DFT, which in a few left the potential's cell as it was.", "In our tests the cohesive energies of 22 transition metals missed by 0.4 eV per atom on average, and a compound carries its elements' errors in proportion.", "A label such as Eu1 counts that element's sites, in the structure's order.", "Our list of phases has no other structure of this formula, so none was compared.", "r²SCAN can make the volume of a compound of divalent Eu 5% too small. It also binds trivalent Eu too weakly, by about 0.6 eV for each Eu atom beyond its usual error, in our test against measurement.", "The calculation leaves out spin–orbit coupling, which is strong on Os, and can change or remove the moments, and with them the order and any gap.", "r²SCAN can give a metal moments that are too large, or that the real one lacks, and can choose the wrong order."], "caution": "Some of these results are doubtful; see the notes after them.", "values": {"formation_energy_eV_per_atom": -2.222, "energy_above_hull_meV_per_atom": 0, "cohesive_energy_eV_per_atom": 5.48, "band_gap_eV": 0.0, "states_at_fermi_level_per_eV_per_atom": 0.45, "unenhanced_sommerfeld_coefficient_mJ_per_K2_per_mol_of_atoms": 1.05, "density_g_per_cm3": 7.58, "volume_Å3_per_atom": 12.69, "magnetic_order": "ferromagnetic", "kind_of_order_is_decided_in_this_method": false, "net_moment_μB_per_formula_unit": 14.0, "dimensions_of_bonding": 3, "is_polar": true, "nearest_neighbours_Å": {"Ge–O": 1.74, "Os–O": 1.8, "Eu–O": 2.3}, "neighbours": {"Eu1 and Eu2": "8 O at 2.30 to 2.68 Å", "Ge": "4 O (2 at 1.74 and 2 at 1.80 Å) [GeO₄ tetrahedron, angles 102 to 114°]", "Os": "6 O (2 at 1.80, 2 at 1.81 and 2 at 2.23 Å)", "O1 and O4": "1 Os at 1.80 to 1.81 Å and 2 Eu at 2.39 to 2.49 Å", "O2": "1 Ge at 1.74 Å and 2 Eu at 2.30 and 2.39 Å", "O3": "1 Ge at 1.80 Å, 1 Os at 2.23 Å (Ge–O–Os 115°) and 2 Eu at 2.57 and 2.68 Å"}, "shortest_distances_of_other_pairs_Å": {"Ge–Os": 3.41, "Eu–Ge": 3.54, "Eu–Os": 3.58, "Eu–Eu": 3.75}, "lowest_mixture_of_other_formulas": [{"formula": "Eu2Ge2O7", "space_group": "Fd-3m", "share_of_atoms": 0.458, "formation_energy_eV_per_atom": -2.515, "structure_is_by_analogy": true}, {"formula": "EuOsO4", "space_group": "P2_1/c", "share_of_atoms": 0.25, "formation_energy_eV_per_atom": -2.051, "structure_is_by_analogy": true}, {"formula": "Eu2OsO6", "space_group": "P2_12_12_1", "share_of_atoms": 0.188, "formation_energy_eV_per_atom": -2.328, "structure_is_by_analogy": true}, {"formula": "OsO4", "space_group": "C2/c", "share_of_atoms": 0.104, "formation_energy_eV_per_atom": -1.023, "structure_is_from": "the Materials Project"}], "energy_above_that_mixture_meV_per_atom": -13}, "structure": {"cell": {"a": 7.064, "b": 11.393, "c": 4.95, "beta": 130.15}, "sites": [["Eu", "2a", 0, 0, 0], ["Eu", "2b", 0, 0.2722, 0.5], ["Ge", "2a", 0, 0.5166, 0], ["Os", "2b", 0, 0.7221, 0.5], ["O", "4c", 0.1308, 0.8308, 0.3953], ["O", "4c", 0.1576, 0.4302, 0.9105], ["O", "4c", 0.1985, 0.6023, 0.3983], ["O", "4c", 0.2304, 0.1781, 0.064]], "relaxed_in": "r²SCAN", "before_relaxation": {"source": "a guess, made by putting other elements into another crystal's structure, and relaxing or resizing it with learned potentials", "space_group": "C2", "cell": {"a": 7.047, "b": 11.421, "c": 4.935, "beta": 129.94}, "sites": [["Eu", "2a", 0, 0, 0], ["Eu", "2b", 0, 0.2722, 0.5], ["Ge", "2a", 0, 0.5165, 0], ["Os", "2b", 0, 0.7225, 0.5], ["O", "4c", 0.1345, 0.8324, 0.3956], ["O", "4c", 0.1577, 0.4298, 0.9095], ["O", "4c", 0.2018, 0.6024, 0.3982], ["O", "4c", 0.2313, 0.178, 0.0654]]}}, "notes_on_the_results": {"notes": ["The states at the Fermi level are averaged over about 0.1 eV. Its bands overlap so little that this average may be what gives it most of them, so they and the Sommerfeld coefficient are only rough.", "Through its 8 O, each Eu shares edges with 4 Eu and 2 Os, and corners with 4 Ge and 2 Os. Through its 4 O, Ge shares corners with 8 Eu and 2 Os. Through its 6 O, Os shares edges with 4 Eu, and corners with 4 Eu and 2 Ge.", "The formation energy is relative to distorted bcc Eu (antiferromagnetic in r²SCAN), diamond Ge, hcp Os and O₂ molecules.", "The relaxed crystal is itself among the listed phases, one built by analogy with a form of Gd₂GeMoO₈.", "Its Eu has a moment of about 6 μB, which marks it as trivalent, or nearly so. The real trivalent ion has no moment in its ground state, since its orbital moment, which is left out here, cancels its spin. r²SCAN also puts its one empty majority-spin 4f level at or just above the Fermi level, which closes any real gap or makes it far too narrow.", "The magnetic order is undecided, since an order that lay near or below parallel spins in rougher runs has no final run on this structure.", "A distortion to a lower symmetry strains the crystal by up to 0.2% and shifts atoms by up to 0.01 Å, which is averaged out in the structure that is given.", "Any gap is under 0.05 eV, as the valence and conduction bands touch or nearly do. They are at most 0.04 eV apart. r²SCAN puts europium's filled 4f states too high, which often closes a gap, and then makes its magnetic order unreliable. In that functional the crystal's electrons nearly fill whole bands, so the real one may well be a semiconductor.", "Its bands and formation energy have no values with spin–orbit coupling, since the run with it ended with other moments than the run without, which may or may not be the coupling's doing. Those runs have no gap, with the coupling or without it."]}, "run_times": {"relaxation_and_ground_state": ["The learned potential PET-OMat, first guess at the structure, which DFT may not use (12 atoms): 6 s on 4 vCPUs (Intel Xeon).", "r²SCAN single point (12 atoms, 60 k-points, spin-polarised): 2.7 min on 4 vCPUs (Intel Xeon).", "r²SCAN single point, 7 runs (spin-polarised): from 47 s (12 atoms, 168 k-points, light settings) to 3.6 min (12 atoms, 540 k-points) on 16 vCPUs (Intel Xeon), summing to 12 min.", "r²SCAN single point, 2 runs (24 atoms, spin-polarised): 44 min (336 k-points) and 45 min (300 k-points) on 32 vCPUs (Intel Xeon).", "r²SCAN relaxation, 2 runs (12 atoms, spin-polarised): 6.0 min (256 k-points, 7 steps) and 7.1 min (540 k-points, 5 steps) on 16 vCPUs (Intel Xeon).", "r²SCAN relaxation (24 atoms, 128 k-points, spin-polarised, 7 steps): 52 min on 32 vCPUs (Intel Xeon).", "r²SCAN single point, 24 runs (spin-polarised): from 11 s (12 atoms, 168 k-points, light settings) to 2.7 min (24 atoms, 336 k-points) on 16 vCPUs, summing to 18 min.", "r²SCAN relaxation, 7 runs (24 atoms, spin-polarised): from 2.2 min (128 k-points, 6 steps) to 14 min (336 k-points, 8 steps) on 16 vCPUs (Intel Xeon), summing to 35 min.", "r²SCAN single point with band energies, 3 runs (12 atoms, 640 k-points, spin-polarised): from 75 s to 2.3 min (both of those: bands at 408 k-points) on 16 vCPUs, summing to 5.4 min.", "r²SCAN single point with density of states (12 atoms, 160 k-points, 1,280-point k-mesh for the density of states, spin-polarised): 14 min on 16 vCPUs (Intel Xeon).", "r²SCAN+SOC single point with density of states, with its SCF unconverged (12 atoms, 160 k-points, 1,280-point k-mesh for the density of states): 19 min on 16 vCPUs (Intel Xeon).", "r²SCAN+SOC single point with density of states (12 atoms, 160 k-points, 1,280-point k-mesh for the density of states): 34 min on 32 vCPUs (AMD EPYC).", "Together these used 125 vCPU-hours."]}}